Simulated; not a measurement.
{"material": "amorphous SiO₂/largely crystalline HfO₂ with an oxide layer of 50% B and 50% Sr", "family": "dipole layers between amorphous silica and largely crystalline hafnia", "design": {"dopant": "B", "codopant": "Sr", "share": 50}, "added_cations_1e14_per_cm2": {"B": 3.63, "Sr": 3.63}, "method": "Learned potentials made this structure. NEP89 quenched the two films, and PET-MAD relaxed them, and then, with every mass set to 25 u, melted the middle of the stack at 5000 K, held it at 3200 K for 4.5 ps, cooled it to 1400 K in 9 ps and then to 100 K, and relaxed it. r²SCAN at 500 eV (PAW, Γ point, dipole correction) then relaxed it for up to 12 steps, towards 0.12 eV/Å. Atoms tagged 0 stayed where the potentials put them, and those tagged 2 moved as one body. The undoped stacks' and crystalline oxides' values were calculated beforehand in the DFT code, with the same PAW files. A threshold shift is the vacuum step of a blank, which is the same stack with a layer of HfO₂, less this stack's.", "check_against_measurements": "This method missed its check: for six elements, differences between mean shifts were 0.32 V off, where 0.25 was allowed and predicting no change gives 0.44. That supports a large change's direction, and not its size. The other quantities are unchecked. No measured shift was compared for B. Measured with Sr alone, in other stacks: the most negative of five caps of unknown dose (Kirsch et al., Applied Physics Letters, 2008), whose shifts were 0.25 to 0.6 V in size (Sivasubramani et al., VLSI Symposium 2007).", "limits": "There is no silicon channel, gate metal or fixed charge, and the layer was put at the interface by hand. The potentials have no explicit long-range electrostatics. PET-MAD's energies favour large dipoles more than r²SCAN's do, so it probably exaggerates differences between layers. The slab's free faces can set its gap. The melt's height is fixed by an assumed volume for each oxide, which the added thickness mostly repeats.", "note": "This is one small glass. Its step scatters from glass to glass by 0.6 to 1.2 V, depending on the layer, so only the mean of many is a prediction. A state's shares are as the DFT code divides it among the atoms, and another division would give other shares.", "zero_of_the_shifts": "The blank only adds HfO₂ to HfO₂, which should shift nothing, yet its vacuum step lies 0.26 ± 0.05 V from that of the stack with no layer, for an unknown cause. So the zero of these shifts is unsure by about that much, and those from the blank were mostly more negative than the measured ones.", "threshold_shift_of_all_cells_V": {"mean": -0.779, "standard_error": 0.09, "cells": 127, "mean_from_the_stack_with_no_layer": -0.516}, "r2SCAN": {"vacuum_step_hafnia_less_silica_eV": -0.548, "slab_gap_eV": 4.283, "highest_filled_state_shares": {"O": 0.95, "Si": 0.0, "Hf": 0.04, "B": 0.01, "Sr": 0.0}, "lowest_empty_state_shares": {"O": 0.65, "Si": 0.23, "Hf": 0.04, "B": 0.0, "Sr": 0.08}, "threshold_shift_V": -0.88, "largest_force_left_eV_per_angstrom": 0.073, "dopants": {"B": {"effective_coordination_number": 2.97, "oxygen_bond_angstrom": 1.376, "share_of_its_oxygens_on_Si": 0.08, "share_of_its_oxygens_on_Hf": 0.92}, "Sr": {"effective_coordination_number": 5.09, "oxygen_bond_angstrom": 2.513, "share_of_its_oxygens_on_Si": 0.63, "share_of_its_oxygens_on_Hf": 0.58}}, "Si_O_Si_bridges": 42, "oxygens_on_one_Si": 12, "O_O_bonds": 0}, "structure_from_the_learned_potentials": {"cell_angstrom": [10.5, 10.5, 29.0], "elements": "O Si Si Si O O O Si O O O Si Si O Si O Si Si Si O Si O O Si O O O Si Si O O O O O Si O O Si O O Si O O O O Si O O Si O O O O Si O Si O O O Si Si O O Si O O O O O O O O O O O O O O O Hf O O O Hf O O O Hf O O Hf O Hf O O O O Hf O O O Hf O O Hf O O Hf Hf Hf O O O Hf O Hf O O O O O Hf Hf Hf Hf O O O Hf Hf O O Hf O O O Hf Hf Hf O Hf O O O O O B Sr O O O O O O O O Sr B B B Sr Sr", "tags": "001111000001101110010001101001100011101001111100110101001111100011011110122121111112121212212111211222211221211221212212121221111222122211212221111111111111111111", "positions_angstrom": [[3.377, 3.662, 5.95], [4.443, 4.417, 6.933], [7.22, 6.625, 9.081], [3.169, 2.478, 16.036], [9.625, 6.432, 11.81], [3.501, 7.413, 14.004], [4.053, 10.207, 8.398], [3.452, 9.07, 7.395], [10.32, 10.194, 5.763], [0.429, 7.787, 7.046], [9.6, 4.135, 7.261], [2.573, 0.333, 13.769], [4.975, 0.165, 9.617], [0.727, 4.237, 5.306], [6.382, 4.791, 11.513], [4.412, 1.676, 9.947], [8.642, 10.106, 12.529], [1.226, 7.245, 8.395], [0.24, 4.218, 8.38], [1.584, 7.46, 15.864], [5.361, 7.169, 6.878], [0.87, 9.965, 8.218], [9.397, 2.346, 5.272], [9.674, 7.688, 10.762], [0.781, 1.272, 10.056], [4.699, 8.564, 6.491], [8.384, 2.159, 9.95], [9.644, 3.925, 5.674], [10.428, 0.563, 8.893], [9.255, 7.168, 14.417], [9.084, 10.296, 9.358], [4.219, 6.012, 6.811], [7.773, 5.666, 7.905], [6.551, 6.678, 5.886], [1.321, 2.15, 11.312], [5.101, 3.785, 11.061], [9.967, 4.136, 9.777], [0.819, 9.331, 6.718], [0.291, 6.718, 17.654], [2.749, 7.837, 8.233], [1.814, 3.294, 6.152], [8.363, 7.544, 9.763], [1.708, 9.436, 14.062], [9.362, 0.83, 13.258], [9.713, 4.611, 13.824], [1.988, 7.8, 14.269], [6.019, 4.172, 6.541], [0.948, 5.666, 8.491], [7.828, 0.639, 9.9], [6.503, 0.454, 9.04], [9.992, 1.498, 7.64], [9.566, 9.036, 11.704], [1.41, 1.772, 5.742], [3.987, 3.227, 9.94], [2.364, 9.515, 6.267], [7.235, 5.285, 6.396], [4.086, 10.476, 13.485], [2.483, 3.198, 10.7], [0.502, 7.755, 9.81], [9.109, 3.3, 10.841], [10.007, 6.165, 13.411], [4.112, 3.984, 8.458], [5.928, 7.349, 8.406], [10.37, 1.303, 6.058], [6.592, 5.725, 10.241], [10.371, 2.846, 11.836], [1.483, 3.366, 7.75], [5.014, 9.808, 10.926], [1.936, 1.278, 12.529], [7.828, 3.907, 11.675], [5.942, 5.579, 12.801], [8.346, 4.826, 5.279], [6.466, 9.475, 18.537], [3.413, 5.295, 21.91], [10.412, 0.044, 21.907], [8.77, 1.15, 20.093], [6.912, 7.822, 21.72], [3.21, 4.273, 18.753], [7.117, 1.564, 18.19], [3.194, 7.938, 19.51], [6.816, 7.715, 15.888], [9.988, 1.452, 17.806], [1.643, 6.533, 20.103], [10.413, 3.821, 23.296], [1.43, 8.925, 19.162], [8.661, 2.527, 23.667], [0.008, 1.996, 15.531], [1.663, 1.158, 22.19], [4.076, 9.426, 18.385], [5.162, 7.78, 23.675], [3.413, 3.82, 23.293], [5.329, 0.332, 16.863], [5.164, 1.157, 22.19], [8.677, 6.586, 20.12], [0.569, 3.985, 18.434], [6.8, 6.559, 17.989], [3.411, 2.568, 21.706], [9.104, 2.674, 14.217], [5.119, 1.475, 20.06], [1.666, 4.967, 23.727], [3.413, 0.042, 21.904], [8.663, 6.413, 22.207], [1.662, 2.527, 23.66], [8.557, 3.772, 19.661], [8.386, 8.718, 15.346], [8.663, 10.224, 23.724], [10.414, 5.297, 21.914], [4.992, 5.313, 18.453], [10.412, 9.077, 23.302], [8.362, 0.088, 18.297], [2.463, 3.992, 16.02], [5.163, 2.526, 23.662], [10.405, 2.572, 21.709], [6.413, 2.05, 16.344], [5.163, 4.966, 23.725], [10.454, 7.586, 19.6], [10.404, 7.824, 21.721], [8.66, 7.781, 23.682], [7.554, 0.249, 11.453], [6.911, 2.57, 21.707], [5.346, 4.218, 20.081], [8.662, 1.16, 22.192], [6.784, 2.914, 19.622], [5.165, 6.409, 22.203], [6.914, 3.819, 23.295], [8.87, 8.883, 19.233], [5.151, 6.952, 19.963], [5.345, 5.876, 16.353], [7.107, 7.762, 19.596], [3.413, 9.075, 23.299], [6.915, 5.295, 21.912], [1.664, 10.222, 23.721], [10.167, 2.67, 19.612], [5.162, 10.222, 23.722], [1.66, 7.781, 23.674], [8.665, 4.968, 23.728], [1.826, 5.149, 17.607], [3.453, 2.452, 19.556], [6.913, 9.075, 23.301], [1.66, 1.636, 20.01], [1.663, 6.41, 22.204], [6.914, 0.042, 21.907], [3.41, 7.82, 21.718], [5.891, 3.579, 17.688], [1.082, 6.701, 13.456], [3.318, 6.617, 18.025], [9.694, 2.116, 16.597], [5.593, 1.496, 12.597], [4.633, 2.707, 15.362], [7.647, 9.332, 13.56], [10.161, 8.737, 16.526], [7.131, 2.291, 14.342], [2.47, 1.266, 15.133], [8.54, 2.819, 16.322], [8.113, 10.464, 16.308], [3.096, 1.902, 17.556], [1.69, 10.44, 17.276], [0.45, 7.644, 16.636], [5.266, 9.956, 17.9], [6.337, 6.722, 16.67], [5.324, 8.358, 12.795], [4.237, 5.14, 14.433]]}, "structure_after_r2SCAN": {"cell_angstrom": [10.5, 10.5, 29.0], "elements": "O Si Si Si O O O Si O O O Si Si O Si O Si Si Si O Si O O Si O O O Si Si O O O O O Si O O Si O O Si O O O O Si O O Si O O O O Si O Si O O O Si Si O O Si O O O O O O O O O O O O O O O Hf O O O Hf O O O Hf O O Hf O Hf O O O O Hf O O O Hf O O Hf O O Hf Hf Hf O O O Hf O Hf O O O O O Hf Hf Hf Hf O O O Hf Hf O O Hf O O O Hf Hf Hf O Hf O O O O O B Sr O O O O O O O O Sr B B B Sr Sr", "tags": "001111000001101110010001101001100011101001111100110101001111100011011110122121111112121212212111211222211221211221212212121221111222122211212221111111111111111111", "positions_angstrom": [[3.377, 3.662, 5.95], [4.443, 4.417, 6.933], [7.221, 6.632, 9.068], [3.109, 2.397, 15.841], [9.465, 6.44, 11.688], [3.414, 7.296, 13.802], [4.053, 10.207, 8.398], [3.452, 9.07, 7.395], [10.32, 10.194, 5.763], [0.429, 7.787, 7.046], [9.6, 4.135, 7.261], [2.515, 0.22, 13.675], [4.992, 0.189, 9.594], [0.727, 4.237, 5.306], [6.401, 4.784, 11.495], [4.399, 1.688, 9.945], [8.621, 10.138, 12.451], [1.226, 7.245, 8.395], [0.24, 4.218, 8.38], [1.478, 7.337, 15.628], [5.361, 7.169, 6.878], [0.87, 9.965, 8.218], [9.397, 2.346, 5.272], [9.624, 7.72, 10.692], [0.8, 1.276, 10.023], [4.699, 8.564, 6.491], [8.406, 2.215, 9.824], [9.644, 3.925, 5.674], [10.428, 0.563, 8.893], [9.203, 7.162, 14.285], [9.067, 10.318, 9.326], [4.219, 6.012, 6.811], [7.773, 5.666, 7.905], [6.551, 6.678, 5.886], [1.316, 2.141, 11.286], [5.08, 3.812, 11.059], [9.995, 4.161, 9.787], [0.819, 9.331, 6.718], [0.201, 6.678, 17.439], [2.749, 7.837, 8.233], [1.814, 3.294, 6.152], [8.336, 7.622, 9.67], [1.622, 9.336, 13.849], [9.392, 0.784, 13.239], [9.643, 4.616, 13.684], [1.907, 7.709, 14.055], [6.019, 4.172, 6.541], [0.948, 5.666, 8.491], [7.826, 0.704, 9.833], [6.493, 0.52, 8.981], [9.992, 1.498, 7.64], [9.537, 9.064, 11.627], [1.41, 1.772, 5.742], [3.98, 3.238, 9.94], [2.364, 9.515, 6.267], [7.235, 5.285, 6.396], [4.029, 10.345, 13.434], [2.468, 3.208, 10.686], [0.486, 7.762, 9.792], [9.105, 3.3, 10.797], [9.915, 6.155, 13.26], [4.112, 3.984, 8.458], [5.928, 7.349, 8.406], [10.37, 1.303, 6.058], [6.628, 5.717, 10.228], [10.346, 2.799, 11.802], [1.483, 3.366, 7.75], [5.081, 9.836, 10.904], [1.961, 1.242, 12.455], [7.816, 3.865, 11.636], [5.99, 5.593, 12.776], [8.346, 4.826, 5.279], [6.397, 9.427, 18.357], [3.342, 5.214, 21.687], [10.341, -0.037, 21.684], [8.736, 1.07, 19.88], [6.841, 7.742, 21.496], [3.121, 4.252, 18.48], [7.028, 1.507, 18.014], [3.127, 7.864, 19.299], [6.712, 7.714, 15.651], [9.913, 1.414, 17.606], [1.567, 6.444, 19.875], [10.342, 3.74, 23.072], [1.361, 8.855, 19.014], [8.59, 2.447, 23.444], [0.004, 2.159, 15.396], [1.592, 1.077, 21.966], [4.008, 9.375, 18.212], [5.091, 7.699, 23.452], [3.342, 3.739, 23.069], [5.265, 0.258, 16.668], [5.093, 1.076, 21.966], [8.598, 6.514, 19.895], [0.483, 3.928, 18.175], [6.726, 6.54, 17.738], [3.34, 2.488, 21.483], [9.048, 2.678, 14.083], [5.047, 1.419, 19.838], [1.595, 4.887, 23.503], [3.342, -0.039, 21.681], [8.592, 6.332, 21.984], [1.591, 2.446, 23.437], [8.485, 3.7, 19.462], [8.326, 8.712, 15.196], [8.592, 10.143, 23.5], [10.342, 5.216, 21.691], [4.901, 5.274, 18.209], [10.341, 8.996, 23.079], [8.285, 0.045, 18.122], [2.417, 3.916, 15.789], [5.092, 2.445, 23.438], [10.334, 2.492, 21.485], [6.355, 1.978, 16.164], [5.092, 4.886, 23.502], [10.38, 7.506, 19.386], [10.333, 7.743, 21.498], [8.589, 7.7, 23.458], [7.577, 0.376, 11.399], [6.84, 2.49, 21.484], [5.194, 4.124, 19.838], [8.591, 1.08, 21.969], [6.7, 2.873, 19.416], [5.094, 6.328, 21.98], [6.843, 3.739, 23.072], [8.796, 8.801, 18.988], [5.078, 6.858, 19.736], [5.254, 5.856, 16.115], [7.04, 7.692, 19.374], [3.342, 8.995, 23.076], [6.844, 5.215, 21.688], [1.593, 10.142, 23.497], [10.106, 2.625, 19.398], [5.091, 10.142, 23.498], [1.589, 7.7, 23.45], [8.594, 4.888, 23.504], [1.728, 5.102, 17.347], [3.417, 2.464, 19.361], [6.842, 8.994, 23.078], [1.609, 1.595, 19.768], [1.592, 6.329, 21.98], [6.843, -0.038, 21.684], [3.339, 7.74, 21.495], [5.831, 3.542, 17.451], [0.99, 6.656, 13.206], [3.23, 6.586, 17.784], [9.646, 2.144, 16.434], [5.474, 1.437, 12.566], [4.556, 2.583, 15.106], [7.587, 9.34, 13.418], [10.131, 8.73, 16.333], [7.087, 2.24, 14.171], [2.372, 1.135, 15.04], [8.452, 2.782, 16.158], [8.042, 10.466, 16.122], [3.096, 1.879, 17.375], [1.613, 10.475, 17.267], [0.378, 7.602, 16.421], [5.197, 9.9, 17.716], [6.243, 6.708, 16.429], [5.31, 8.3, 12.793], [4.163, 5.033, 14.223]]}, "run_times": ["melt and quench of 2 cells with the learned potential PET-MAD, 64 runs (162 atoms): 2,868 to 6,389 s each on 4 vCPUs (AMD EPYC).", "r²SCAN relaxation, 128 runs (162 atoms): 114 to 1,656 s each on 16 vCPUs (AMD EPYC, Intel Xeon).", "HSE06 single point, 4 runs (162 atoms): 556 to 766 s each on 16 vCPUs (AMD EPYC, Intel Xeon)."]}